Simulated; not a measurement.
{"material": "amorphous Si₆₃La₃₇ oxynitride with 60% N", "nominal_atomic_percent": {"La": 15.44, "N": 34.96, "O": 23.31, "Si": 26.29}, "how_its_cells_were_made": "The learned potential PET-MAD-S 1.6 cooled 6 melts of about 103 atoms (starting temperature 3800 to 4300 K) at 83 to 94 K/ps, with its pressure corrected to DFT's, to 45% of their starting temperature, and then to 300 K in a few ps. VASP, in r²SCAN+rVV10 without spin, then relaxed each glass's atoms and volume at 0 K. Springs kept the hot anions from pairing. So fast a quench leaves more disorder than a real glass has, and the composition may really crystallise or unmix.", "cell": "Number 5 of 6. One cell's values scatter about the glass's.", "atoms_in_the_cell": {"La": 15, "N": 35, "O": 24, "Si": 27}, "structure": {"method": "A learned potential's quench, last relaxed in r²SCAN+rVV10 by our DFT code.", "cubic_cell_side_angstrom": 11.167, "positions_angstrom": {"La": [[1.61, 1.17, 0.68], [9.83, 9.76, 0.59], [4.9, 4.76, 8.04], [9.55, 2.2, 3.87], [1.41, 3.34, 6.01], [6.17, 6.08, 0.36], [3.84, 10.45, 9.16], [1.09, 7.94, 6.88], [0.19, 5.09, 9.96], [0.75, 10.51, 3.96], [2.43, 8.3, 1.34], [3.9, 4.4, 3.26], [4.78, 9.6, 5.14], [7.25, 8.29, 8.48], [7.65, 1.07, 8.21]], "N": [[9.43, 6.31, 4.11], [3.51, 3.28, 10.2], [3.94, 6.73, 4.34], [3.08, 6.42, 8.06], [1.09, 6.09, 5.3], [1.09, 3.25, 8.49], [9.54, 4.97, 8.52], [8.23, 2.84, 9.73], [10.82, 1.95, 10.66], [10.39, 0.97, 8.12], [5.67, 1.61, 10.53], [3.6, 2.75, 7.41], [3.71, 2.27, 4.63], [1.89, 6.15, 2.66], [8.74, 6.93, 6.74], [6.96, 6.69, 4.42], [8.71, 9.07, 4.85], [8.79, 0.65, 5.92], [3.92, 10.75, 3.21], [4.77, 4.17, 1.02], [5.29, 4.7, 5.45], [4.13, 1.61, 1.68], [11.05, 9.78, 9.69], [5.54, 7.26, 6.64], [8.35, 0.49, 11.02], [6.06, 10.58, 1.09], [2.0, 1.02, 9.32], [7.81, 5.26, 2.02], [1.9, 3.91, 1.19], [0.11, 4.11, 3.61], [3.26, 6.13, 10.96], [4.85, 7.91, 9.21], [11.09, 10.13, 6.68], [0.12, 1.51, 5.29], [2.35, 8.53, 9.94]], "O": [[4.37, 0.3, 6.51], [1.78, 1.28, 3.06], [6.08, 2.32, 6.17], [8.82, 5.19, 10.88], [0.25, 7.78, 0.28], [9.51, 10.92, 2.96], [7.67, 3.92, 4.31], [3.39, 8.95, 7.03], [6.72, 9.98, 6.65], [10.67, 5.13, 1.29], [0.26, 7.17, 8.89], [7.88, 8.96, 2.2], [5.37, 7.98, 1.54], [3.44, 10.47, 0.47], [7.07, 10.75, 4.16], [9.08, 2.94, 1.25], [1.88, 8.47, 4.28], [7.41, 8.35, 11.02], [6.34, 10.56, 9.49], [6.82, 5.27, 9.33], [8.8, 10.01, 8.28], [7.66, 4.27, 6.84], [10.15, 4.55, 5.94], [0.76, 10.18, 1.68]], "Si": [[3.4, 1.24, 3.31], [0.87, 4.82, 2.22], [9.12, 2.02, 10.92], [7.89, 10.42, 5.66], [8.31, 9.93, 3.42], [6.67, 3.78, 5.63], [6.65, 0.29, 10.88], [3.2, 4.51, 0.24], [9.05, 5.28, 6.99], [0.37, 1.76, 9.12], [4.23, 7.64, 7.59], [4.48, 11.05, 1.59], [9.1, 4.61, 1.2], [4.71, 2.58, 0.28], [10.39, 10.34, 8.29], [7.94, 5.53, 3.62], [8.28, 4.47, 9.48], [2.66, 2.55, 8.85], [10.45, 0.59, 6.41], [6.58, 8.96, 1.13], [4.4, 1.87, 6.16], [8.47, 7.38, 5.15], [0.68, 8.33, 9.97], [3.32, 7.17, 9.65], [2.22, 6.84, 4.18], [10.81, 5.41, 4.64], [5.4, 6.4, 5.18]]}}, "density": {"method": "The volume that VASP's r²SCAN+rVV10 gave after the learned potential's quench.", "known_error": "It was 4% from the measured density (root mean square) in 45 oxide glasses and dense films.", "g_per_cm3": 4.43}, "thermal_conductivity": {"method": "Calculated by the harmonic theory of Allen and Feldman, in r²SCAN+rVV10 without spin, by our plane-wave PAW DFT code. That relaxed the cell's atoms again at its volume, to 0.003 eV/Å, and found its force constants by perturbation theory, at 500 eV and Γ. They were interpolated to 4×4×4 wavevectors, with the long-ranged forces of the Born charges. A mode's diffusivity sums its couplings to the others by the heat flux, and we gave that sum's delta function a Gaussian's standard deviation of 1.4 meV, which is four spacings of the lower half of the modes. The modes have Bose–Einstein statistics, and the structure is frozen at every temperature. Anharmonicity, the long free paths of sound waves, any electrons' heat and a film's interfaces are left out.", "known_error": "It usually reads low, and it failed its check on films. For about 55 bulk oxide glasses at room temperature, it gave a median 0.8 of the measured value, and 0.65 to 1.1 for eight in ten. About a quarter of those were measured as diffusivities, which we multiplied by our own heat capacities. For 19 oxide and nitride films the median was 0.8 too, but that range was 0.5 to 1.6, and it predicted the changes between one laboratory's films no better than assuming none. In–Zn and In–Ga–Zn oxides read 0.45 to 0.75, and no oxide of Hf or Zr could be checked. Other temperatures are nearly unchecked, and the cold values can be much lower still, as Si₃N₄'s was at 100 K.", "at_300_k_w_per_m_k": 0.726, "along_x_y_and_z_at_300_k_w_per_m_k": [0.731, 0.622, 0.826], "by_temperature_w_per_m_k": {"100 K": 0.346, "150 K": 0.488, "200 K": 0.592, "250 K": 0.669, "300 K": 0.726, "400 K": 0.803, "500 K": 0.849, "600 K": 0.878}}, "dielectric_response": {"method": "Perturbation theory in r²SCAN+rVV10 by our DFT code, on a shifted 2×2×2 mesh, with the ions' part from the harmonic modes at Γ. One soft mode can dominate that part in a cell.", "known_error": "These weren't themselves checked against measurements. In 356 oxide cells both constants were a median 2% above those of a method in VASP, whose static constant erred by about 25% against measured oxides. That one was 1.6 to 1.8 times too high for five of nine films with much La or Zr, and only 0.4 to 0.6 of the four highest measured constants, those of Nb₂O₅, SrTa₂O₆, LaLuO₃ and a bismuth borate.", "electronic_dielectric_constant": 4.14, "static_dielectric_constant": 14.8, "mean_born_charges_e": {"La": 4.08, "N": -2.58, "O": -2.22, "Si": 3.06}}, "run_times": ["r²SCAN+rVV10 relaxation, perturbation theory with a field and Allen–Feldman sums in our DFT code (101 atoms): 477 s on 16 vCPUs (AMD EPYC)."]}